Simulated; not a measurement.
{"formula": "Rb6InP3S14", "space_group": "C2/c", "property": "point defect", "of": {"defect": "As on S's site", "site": ["S", "8f", 0.1257, 0.3921, 0.239]}, "method": {"name": "r²SCAN+rVV10 supercell at one k-point, searched from several starting structures in PBEsol, corrected for its size, and set against HSE06's band edges", "program": "VASP 6.6.1, with our DFT code for the band edges and the permittivity, and pydefect 0.10.1 for the correction", "known_error": "Twenty-four acceptors' levels were 0.26 eV from measured ones on average, and mostly too deep; formation energies were 0.5 eV off for Schottky and Frenkel pairs, nearly all in halides, and a like calculation of neutral oxygen vacancies was 0.8 eV off."}, "notes": ["The remaining notes are on the crystal's structure and ground state.", "The gap in r²SCAN+rVV10 is typically 20 to 30% too narrow, by our tests."], "caution": "Some of these results are doubtful; see the notes after them.", "structure": {"cell": {"a": 19.552, "b": 10.961, "c": 12.952, "beta": 107.24}, "sites": [["Rb", "8f", 0.0932, 0.118, 0.0877], ["Rb", "8f", 0.1171, 0.3183, 0.4891], ["Rb", "8f", 0.215, 0.1143, 0.852], ["In", "4e", 0, 0.632, 0.25], ["P", "4e", 0, 0.943, 0.25], ["P", "8f", 0.1938, 0.4678, 0.8294], ["S", "8f", 0.0435, 0.1756, 0.66], ["S", "8f", 0.0428, 0.4803, 0.1288], ["S", "8f", 0.075, 0.0473, 0.3519], ["S", "8f", 0.1257, 0.3921, 0.239], ["S", "8f", 0.1302, 0.3747, 0.9052], ["S", "8f", 0.2325, 0.3621, 0.7343], ["S", "8f", 0.233, 0.0707, 0.5667]], "relaxed_in": "r²SCAN+rVV10", "starting_structure": "a measured one from the Crystallography Open Database"}, "values": {"host_band_gap_eV": 3.06, "stable_charges": [1, 0, -1], "transition_levels": [{"charges": "+1/0", "above_valence_band_eV": 0.67, "below_conduction_band_eV": 2.39}, {"charges": "0/-1", "above_valence_band_eV": 1.8, "below_conduction_band_eV": 1.26}], "formation_energy_with_fermi_level_at_valence_band_top_eV": {"+1": 0.18, "0": 0.85, "-1": 2.65}, "formation_energy_with_fermi_level_in_mid_gap_eV": 0.85, "growth_for_these_energies": {"favours_the_defect": "most", "chemical_potentials_from_elements_at_0_K_eV": {"As": -0.07, "S": -0.25}, "in_equilibrium_with": ["solid RbIn₃S₅ from the Materials Project", "solid Rb₃PS₄ from the Materials Project", "solid Rb₂InP₂S₇ (structure by analogy)", "solid As₄S₄ from the Materials Project"]}, "unpaired_electrons": {"+1": 0, "0": 1, "-1": 0}, "capture_of_a_carrier": {"charge_before": -1, "captures": "hole", "zero_phonon_line_eV": 1.8, "relaxation_energy_eV": 0.49, "mean_phonon_energy_meV": 38, "huang_rhys_factor": 13.0, "classical_barrier_to_nonradiative_capture_eV": 0.88, "emission_peak_if_radiative_eV": 1.31, "emission_width_at_300_K_eV": 0.4}}, "ground_state": {"method": "r²SCAN+rVV10", "program": "our DFT code", "energy_above_hull_meV_per_atom": 0, "magnetic_order": "none"}, "notes_on_the_results": {"notes": ["Charges from +1 to −1 were calculated, in a supercell of 48 atoms whose images lie 11.0 Å apart. There, at one mean-value k-point, away from Γ, VASP relaxed twelve defect structures with PBEsol, and then, with r²SCAN+rVV10, the best at each charge that the defect held. A relaxation stops, often at its first step in the second functional, once it is predicted to gain under 4 meV more in the first or 8 meV in the second, and that gain is counted. One that runs out of steps may have up to 50 meV left. The size correction (after Kumagai and Oba) uses a static permittivity of 6.1 to 8.3 by axis. Of three sites it is on the one that is lowest at a charge of −1, by 0.13 and 1.46 eV in PBEsol. Its other charges were started only there, and on another site its levels may differ. Of the seven sites that S has, only three were calculated.", "Aligned by the mean electrostatic potential, HSE06's valence-band top lies 0.42 eV below r²SCAN+rVV10's, and its conduction-band bottom 0.24 eV above r²SCAN+rVV10's, whose gap is 2.40 eV with the supercell's settings. Unless it is said below, a deep level stays put while those edges move, so its depth changes by that edge's shift.", "At a charge of −1, it has 1 S at 2.23 Å and 1 P at 2.25 Å, where S had 1 S at 2.06 Å and 1 P at 2.14 Å. At a charge of 0, with one unpaired electron and 58% of the atoms' spin on one As, it has 1 S at 2.17 Å and 1 P at 2.32 Å, where S had 1 S at 2.06 Å and 1 P at 2.14 Å. At a charge of +1, it has 2 S at 2.13 to 2.43 Å and 1 P at 2.29 Å, where S had 1 S at 2.06 Å and 1 P at 2.14 Å, and lies 0.9 Å off the site.", "At a charge of −1 the defect can capture a hole from the valence-band top, which frees 1.80 eV. The atoms then move, by 3.3 amu^½ Å in mass-weighted distance, and give 0.49 eV to phonons, so the emission peaks at 1.31 eV. Of that relaxation, 0.22 eV is the correction for the cell's size, mostly for the ions' polarisation beyond it. The motion and its forces are only those within the cell. By the forces that set off that motion, the phonons' mean energy is 38 meV, and so the Huang–Rhys factor is 13. That makes the band 0.32 eV wide at half its height in the cold, and 0.40 eV at 300 K. The two states' parabolas cross 0.88 eV up, which is the classical barrier to capture without light. Any error in HSE06's gap passes into these energies. Stiff modes rule the phonons' mean energy, so the Huang–Rhys factor is a lower bound. The hole is taken from its band's edge, though by this method it first traps itself in this crystal, by 0.35 eV, which would lower the zero-phonon line by as much. In our tests in GaN, this method's emission peaks were 0.15 to 0.9 eV too low.", "With the Fermi level less than 0.41 eV below the conduction-band bottom its energy is below zero, so it would form until it had pushed the Fermi level back.", "Only the nearest neighbours are listed, so longer bonds may be left out. HSE06 often makes so wide a gap too narrow, by a few tenths of an eV or, in the widest, by over 2 eV, so levels may lie further from one edge or both than is given, and one just inside the true gap may be missed. The edges' error also passes into the formation energies of charged states, and of those with a shallow or localised carrier."]}, "run_times": {"this_property": ["Our DFT code, r²SCAN single point, 2 runs (48 atoms): 12 s (15 k-points) and 24 s (30 k-points) on 16 vCPUs (AMD EPYC).", "Our DFT code, r²SCAN single point with band energies, 4 runs (48 atoms): from 16 s (15 k-points, bands at 6 k-points) to 37 s (18 k-points, bands at 4 k-points) on 16 vCPUs, summing to 1.8 min.", "Our DFT code, HSE06 single point with band energies (48 atoms, 4 k-points, bands at 1 k-point): 5.2 min on 32 vCPUs (Intel Xeon).", "Our DFT code, r²SCAN DFPT Γ-point phonons, permittivity and Born charges with their ground state (48 atoms, 15 k-points, further k-points of its own for the field's response): 9.5 min on 16 vCPUs (Intel Xeon).", "pydefect, finite-size charge corrections, 12 runs: 2 to 3 s each on 4 vCPUs (AMD EPYC), summing to 31 s.", "Its runs, timed or not, include those on the perfect crystal, and any on an element, but not those behind its hull of competing phases."]}}